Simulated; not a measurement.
{"film": "amorphous In–Ga–Zn oxide (In:Ga:Zn = 1:1:2)", "defect": "one Cl in place of an O", "method": "Plane-wave PAW DFT in our DFT code, at the one k-point (¼, ¼, ¼) and at the film's own fixed lattice. r²SCAN found the structures, with the middle of a smooth cutoff at 330 eV in the searches and then at 540 eV. HSE06, DD-PBE0 and HISS are single points at those structures, at 510 eV. DD-PBE0 has 1/ε∞ = 0.28 of exact exchange, by the film's calculated ε∞, and HISS is a double range-separated hybrid. An even number of electrons was relaxed without spin, and then tested for a lower magnetic state in r²SCAN, but not in the hybrids. \"HSE06, relaxed\" is no single point, but has each structure converged again in HSE06. At each charge DFT relaxed starting structures about the site. Where a first round of those gave a form of the wanted sort, with an even number of electrons, a learned potential proposed more. The lowest form of that sort was taken, which needn't be the lowest in the cell. Where hops were searched, it then settled, step by step, into any lower minimum that it reaches with its charge kept, either over less than 0.2 eV or, if that minimum is no hop away, by a way no higher than its lowest hop. The film wasn't annealed about it. At +1 it's the ion Cl⁻ at the chosen O's site, or within 2.5 Å of it. At −1, r²SCAN searched for a form that traps two further electrons on metals, of which one lies within 4.2 Å of that site or of the ion. Where there is none, or the level (+1/−1) lies over the conduction edge, it's a shallow donor as far as this search shows, and any such trap is at most metastable. Its starts had the ion at or beside its site, so that form and level are for an ion that has had no time to diffuse away. Parting into a neutral vacancy and a distant ion is often lower, and is estimated apart, where both were calculated. That adds the vacancy's formation energy to that of the added ion that is its cell's lowest in r²SCAN, with no interaction or barrier. Charge 0 wasn't searched, since all three traps of one electron that we tested gave it to the band in a larger cell. A hop moves the defect by over 1.5 Å, or changes which anions are bonded to each other. It keeps its charge all the way, and in r²SCAN has a barrier back of at least 0.15 eV. Ways on which the charge leaves for a band weren't aimed at, and don't count. A move of under 2.5 Å counts only if the ion both loses a metal and gains one. Changing places with an O was hardly searched. A hop may only cross the void that it's in, and leaving that can take several times as much, so the lowest doesn't show how mobile it is. Its hops were aimed at places between the film's atoms. Most leave its own site vacant, though an O may move in. Those by way of a second vacancy, which may be far lower, weren't searched. A hop's barrier is r²SCAN's highest saddle over the start, with no zero-point energy or correction for images. Where it has several, those within 0.1 eV of that one were tested too, and some lower ones, as where its prefactor is large. Its rate adds the waiting time over any of them that lengthens the wait by a quarter or more in some method. An untested one may still be the slowest. A rate is along that one way, and counts no time in any minimum but the start. A hop's end may fall further. A single hop may be undone, so these aren't the activation energies of diffusion. Rates are from harmonic transition-state theory with quantum modes and no thermal expansion, times Skodje and Truhlar's tunnelling factor for a parabolic barrier. A prefactor is one saddle's rate divided by exp(−barrier/kT), so it includes the zero-point energy, which the barrier leaves out. Every method's rate has r²SCAN's prefactor, in which any other mode within 15 cm⁻¹ of zero counts as 15. A hop is a site's lowest of its sort in r²SCAN, even where the defect would sooner ionise. A site has no value where none of that sort was converged, and may have none where its search suggests a lower one, so those that have one needn't be typical. Nor has it one in a method in which the hop is shallow, with a filled level at its start or a counted saddle over the conduction edge or within 0.3 eV of it. Of a site's hops that end with the same sort of bonds among anions, only the lowest counts, and none does where a lower way was left unjoined. Two sites that lead to one form and hop count once. Each quantity is over the sites that have it in all the methods shown, if there are at least four, and a method that lacks over a fifth of its sites isn't shown. Any groups are by the metals about the defect's anion at the start.", "film's_making": "The film is modelled by 8 cubic, periodic and stoichiometric cells of 162 atoms, with no surface and no hydrogen of their own. A learned potential cooled each from a melt, at 30 K/ps from 1,900 to 700 K, at no pressure. Most compositions were cooled more slowly, but those like this one then tend to crystallise. r²SCAN relaxed the cells to zero pressure, though a cube keeps a shear stress of about 1 GPa, and aged them: it put a vacancy (neutral, and +2) or a proton at each O, or a hydride beside each metal atom, relaxed, undid that and relaxed again, and kept any form that was over 0.04 eV lower with no O–O or metal–metal bond. A wider search can still find lower ones. A sputtered or ALD film isn't made so, and its structure may differ.", "known_errors": {"hops": "At 14 sites of seven such defects in two compositions, r²SCAN's search was repeated with about twice the starts and paths. Two, of F and Cl in an O's place, found lower starts and hadn't ended. Of the others' 14 lowest barriers, eight stayed within 0.05 eV, and six fell, by 3 to 23%, so a lower hop is often missed. Converged again in cells four times as large, in r²SCAN at the lower cutoff, 13 barriers moved by 0.06 eV (root mean square; 4% of their mean), and one of them by about 20%. Another, which moves 26 atoms, didn't converge there. At the same structures, 94 r²SCAN barriers, none of them O₂'s, differed in VASP by 0.05 eV (root mean square; 4% of their mean), and the oxide ion's by 9%. Against the RPA at the same structures, 131 barriers of F, Cl, N₂ and the oxide ion differed by 8% in r²SCAN, 4% in HSE06, 5% in DD-PBE0 and 14% in HISS (root mean squares, over their mean of 1.3 eV). These defects' prefactors weren't tested, and nor was the harmonic approximation."}, "lab_check": {"hops": "We know of no measured barrier or rate that is surely this defect's, so these values are unchecked."}, "density_g/cm³": 5.67, "sites": "8 in 8 cells, each an O that was chosen at random, apart from its cell's others", "of_which_are_in_a_lower_form_of_their_cell,_to_which_the_defect_led,_and_needn't_be_typical": 1, "sites_at_which_a_hop_was_found,_by_charge": {"+1": 8}, "the barrier of the lowest hop found at charge +1 (Cl moves to another place), in eV": {"sites": 7, "mean": {"r²SCAN": 2.2, "HSE06": 2.24, "DD-PBE0": 2.25, "HISS": 2.33, "HSE06, relaxed": 2.23}, "standard_deviation": {"r²SCAN": 0.66, "HSE06": 0.68, "DD-PBE0": 0.69, "HISS": 0.76, "HSE06, relaxed": 0.68}, "least": {"r²SCAN": 1.11, "HSE06": 1.18, "DD-PBE0": 1.21, "HISS": 1.36, "HSE06, relaxed": 1.18}, "most": {"r²SCAN": 3.09, "HSE06": 3.13, "DD-PBE0": 3.15, "HISS": 3.28, "HSE06, relaxed": 3.12}}, "log10 of the rate per second of the lowest hop found at charge +1 (Cl moves to another place), at 100 °C": {"sites": 7, "mean": {"r²SCAN": -16.9, "HSE06": -17.5, "DD-PBE0": -17.5, "HISS": -18.6, "HSE06, relaxed": -17.3}, "standard_deviation": {"r²SCAN": 8.3, "HSE06": 8.5, "DD-PBE0": 8.7, "HISS": 9.5, "HSE06, relaxed": 8.5}}, "log10 of the rate per second of the lowest hop found at charge +1 (Cl moves to another place), at 250 °C": {"sites": 7, "mean": {"r²SCAN": -8.4, "HSE06": -8.7, "DD-PBE0": -8.8, "HISS": -9.6, "HSE06, relaxed": -8.7}, "standard_deviation": {"r²SCAN": 5.7, "HSE06": 5.9, "DD-PBE0": 6.0, "HISS": 6.6, "HSE06, relaxed": 5.8}}, "log10 of the rate per second of the lowest hop found at charge +1 (Cl moves to another place), at 400 °C": {"sites": 7, "mean": {"r²SCAN": -3.6, "HSE06": -3.9, "DD-PBE0": -3.9, "HISS": -4.5, "HSE06, relaxed": -3.8}, "standard_deviation": {"r²SCAN": 4.3, "HSE06": 4.4, "DD-PBE0": 4.5, "HISS": 5.0, "HSE06, relaxed": 4.4}}}